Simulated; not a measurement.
{"formula": "La2AlVO6", "space_group": "P2_1/c", "property": "magnetocrystalline anisotropy and orbital moments", "method": {"name": "r²SCAN with spin–orbit coupling, in the projected form, by second variation, without the spins' canting", "program": "dft", "known_error": "Our tests hardly cover such a crystal, and so don't give its error. r²SCAN has no unique form for spins that can tilt. On 60 random magnets with small cells, in the DFT code but with older PAW data and coarser k-meshes, the spin–orbit part in its multicollinear form, which we trust less, differed from the projected form's by a median of 21%, and had the other sign for 6."}, "notes": ["Spin–orbit coupling is added to the collinear state by second variation. In r²SCAN the spin moments within atomic spheres are V ±1.46 μB. This calculation leaves out the U, so its moments and gap differ from the ground state's. Without spin–orbit coupling, and on a rough k-mesh, the gap is about 0.7 eV.", "The anisotropy is for 0 K, and includes the dipolar energy. We haven't tested the orbital moments against measurements.", "The remaining notes are on the crystal's structure and ground state.", "In our tests on oxides, the gap in r²SCAN with a U missed measured ones by 0.5 eV on average, and was about as often too wide as too narrow.", "r²SCAN+U can choose the wrong magnetic order, or give one to a crystal that really has none."], "caution": "Some of these results are doubtful; see the notes after them.", "structure": {"cell": {"a": 5.454, "b": 5.414, "c": 9.53, "beta": 124.85}, "sites": [["La", "4e", 0.2469, 0.0123, 0.7497], ["Al", "2a", 0, 0, 0], ["V", "2d", 0.5, 0, 0.5], ["O", "4e", 0.1974, 0.2394, 0.4672], ["O", "4e", 0.2266, 0.7302, 0.4669], ["O", "4e", 0.3028, 0.0043, 0.2398]], "relaxed_in": "r²SCAN+U (U = 1 eV on V)", "starting_structure": "a calculated one from the Alexandria database"}, "values": {"anisotropy_constant_MJ_per_m3": 0.0001, "anisotropy_energy_meV_per_magnetic_atom": 0.0, "hard_axis": "[0.87 0 1]", "direction_is_clear_of_the_known_error": false, "orbital_moments_μB": {"spins along b": {"V": -0.036}, "spins along [1 0 0.06]": {"V": -0.035}}}, "ground_state": {"method": "r²SCAN+U", "program": "dft", "energy_above_hull_meV_per_atom": 9, "magnetic_order": "antiferromagnetic"}, "notes_on_the_results": {"notes": ["In the calculated order, spins are parallel out to 5.45 Å, and opposed in all of the V–V pairs at 5.48 Å and in none at 7.68 Å. The real crystal's pattern can be another.", "These values may be far off, even in sign, since it is an insulator whose V has 2 of one spin's d orbitals, and none of the other's, over 80% full.", "The easiest direction comes out as b. Spins along [1 0 0.06] cost 0.0000 meV per magnetic atom more, and along [0.87 0 1], the hardest, 0.1770. The barrier between the first two is K = 0.0001 MJ/m³. K is less than semilocal functionals usually miss by in an insulator, so which direction is easier isn't settled.", "In meV per magnetic atom, the energy along [1 0 0.06] less that along b is made of −0.0001 from spin–orbit coupling in second variation and +0.0001 from the dipolar fields between the atoms (without a sample's shape). Half the change in each element's spin–orbit energy is La +0.0006, Al +0.0000, V −0.0006, O −0.0001. That splits what two elements cause together equally between them, and would add up to the first part if second order were exact.", "Orbital moments are means over a site's atoms, projected on orthogonalised (Löwdin) atomic orbitals, in second variation, and positive where parallel to the atom's spin.", "The elements' parts nearly cancel, so second variation may be far off a self-consistent result.", "The dipolar part is summed over the spin density of the run without spin–orbit coupling. It leaves out each atom's field on itself, taking an atom to be all the points that lie nearest to it. With touching spheres as the atoms, it would be +0.0003 meV per magnetic atom, in place of +0.0001.", "In its projected form, r²SCAN sees the spin density only along the direction that is being tested, so a tilt of the spins away from that direction has no exchange field. Symmetry lets the spins cant when they lie along some of these directions. The projected form leaves out the energy of that canting, which can exceed the whole anisotropy, and reverse its sign. Second variation in the multicollinear form, which includes canting but can also give an ion a false anisotropy, above all one of spin ½, would make the whole energy along [1 0 0.06] less that along b −0.0026 meV per magnetic atom, in place of +0.0000, and [1 0 −0.05] the easiest direction.", "The finest k-mesh has 512 points, with a smearing of 0.05 eV. The directions are compared by their free energies at that smearing. The PAW data and the cutoff, of 594 eV, are the defaults of the DFT code."]}, "run_times": {"this_property": ["r²SCAN single point, 2 runs (20 atoms, spin-polarised): 56 s (48 k-points) and 65 s (64 k-points) on 4 vCPUs (Intel Xeon).", "NumPy and SciPy, dipolar sum over the spin density: 16 s on 4 vCPUs (Intel Xeon).", "r²SCAN single point with force-theorem magnetic anisotropy, continued from the converged state, 3 runs (20 atoms, 64 k-points, spin-polarised): from 2.4 min to 11 min (512-point k-mesh for the non-self-consistent bands) on 4 vCPUs (Intel Xeon), summing to 21 min.", "Together these used 94 vCPU-minutes."]}}